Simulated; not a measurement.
{"formula": "K2Ac2RhO7", "space_group": "R-3c", "property": "relaxed structure and formation energy", "method": {"name": "r²SCAN", "program": "dft", "known_error": "On oxides and halides in our tests, it missed measured formation enthalpies by 0.07 eV per atom and volumes by 1% on average."}, "notes": ["A learned potential took the relaxation's first steps, and DFT finished it. No distortion of lower symmetry was looked for, except any that an order of spins or orbitals brings, so the crystal may be unstable against one.", "The values with spin–orbit coupling rest on a further run, with no atom moved and the spins started along c. All the others leave it out.", "The hull is built from a list of measured and predicted phases of these elements, in the same method. Most of those were relaxed by a learned potential and then loosely by DFT, which in a few left the potential's cell as it was.", "In our tests the cohesive energies of 22 transition metals missed by 0.4 eV per atom on average, and a compound carries its elements' errors in proportion.", "A label such as O1 counts that element's sites, in the structure's order.", "The formation energy is relative to bcc K, fcc Rh, fcc Ac and O₂ molecules.", "Our list of phases has no other structure of this formula, so none was compared.", "Actinium has no stable isotope, so this crystal is radioactive.", "Its gap is called direct or indirect in the zone of the magnetic cell, which is twice as large as the crystal's primitive cell and folds its bands.", "The magnetic orders were compared without spin–orbit coupling, which is strong on Rh, and can change which is lowest.", "r²SCAN can choose the wrong magnetic order, or give one to a crystal that really has none."], "caution": "Some of these results are doubtful; see the notes after them.", "values": {"formation_energy_eV_per_atom": -2.238, "energy_above_hull_meV_per_atom": 0, "cohesive_energy_eV_per_atom": 5.08, "band_gap_eV": 0.44, "gap_is_direct": false, "least_direct_gap_eV": 0.46, "density_g_per_cm3": 6.63, "volume_Å3_per_atom": 15.59, "magnetic_order": "antiferromagnetic", "kind_of_order_is_decided_in_this_method": true, "net_moment_μB_per_formula_unit": 0.0, "formation_energy_with_spin_orbit_eV_per_atom": -2.238, "band_gap_with_spin_orbit_eV": 0.41, "dimensions_of_bonding": 3, "is_polar": false, "nearest_neighbours_Å": {"Rh–O": 1.93, "Ac–O": 2.33, "K–O": 2.73}, "neighbours": {"K": "9 O (3 at 2.73, 3 at 2.83 and 3 at 3.30 Å) and 3 K at 3.30 Å", "Rh": "6 O at 1.93 Å [RhO₆ octahedron]", "Ac": "10 O (1 at 2.33, 6 at 2.65 to 2.70 and 3 at 3.07 Å)", "O1": "2 Ac at 2.33 Å (180° apart) and 6 K at 3.30 Å", "O2": "1 Rh at 1.93 Å, 3 Ac (1 at 2.65, 1 at 2.70 and 1 at 3.07 Å) and 2 K at 2.73 and 2.83 Å"}, "shortest_distances_of_other_pairs_Å": {"K–Rh": 3.42, "Rh–Ac": 3.44, "Ac–Ac": 3.84, "K–Ac": 3.97}, "lowest_mixture_of_other_formulas": [{"formula": "Ac2O2(O2)", "space_group": "C2/m", "share_of_atoms": 0.333, "formation_energy_eV_per_atom": -3.087, "structure_is_by_analogy": true}, {"formula": "K3Rh2O6", "space_group": "R-3", "share_of_atoms": 0.306, "formation_energy_eV_per_atom": -1.263, "structure_is_by_analogy": true}, {"formula": "K3RhO4", "space_group": "P-1", "share_of_atoms": 0.222, "formation_energy_eV_per_atom": -1.291, "structure_is_by_analogy": true}, {"formula": "Ac2O3", "space_group": "P-3m1", "share_of_atoms": 0.139, "formation_energy_eV_per_atom": -3.6, "structure_is_from": "the Materials Project"}], "energy_above_that_mixture_meV_per_atom": -37}, "structure": {"cell": {"a": 5.709, "c": 39.757}, "sites": [["K", "12c", 0, 0, 0.0861], ["Rh", "6b", 0, 0, 0], ["Ac", "12c", 0, 0, 0.1914], ["O", "6a", 0, 0, 0.25], ["O", "36f", 0.0136, 0.4699, 0.194]], "relaxed_in": "r²SCAN", "before_relaxation": {"source": "a guess, made by putting other elements into another crystal's structure, and relaxing or resizing it with learned potentials", "space_group": "R-3c", "cell": {"a": 5.687, "c": 39.535}, "sites": [["K", "12c", 0, 0, 0.0855], ["Rh", "6b", 0, 0, 0], ["Ac", "12c", 0, 0, 0.1913], ["O", "6a", 0, 0, 0.25], ["O", "36f", 0.0102, 0.4649, 0.1939]]}}, "notes_on_the_results": {"notes": ["Through its 6 O, Rh shares faces with 6 Ac. Through its 10 O, Ac shares faces with 3 Rh and 3 Ac, and corners with 7 Ac. That count leaves out K.", "The relaxed crystal is itself among the listed phases, one built by analogy with a form of K₂Sm₂IrO₇.", "Without a U, the gap in r²SCAN of a compound with moments on an open d shell can be several times too narrow."]}, "run_times": {"relaxation_and_ground_state": ["The learned potential PET-MAD, first guess at the structure, which DFT may not use (24 atoms): 8 s on 4 vCPUs (AMD EPYC).", "r²SCAN single point, 3 runs (24 atoms): from 19 s (50 k-points, light settings) to 63 s (32 k-points, spin-polarised) on 4 vCPUs (Intel Xeon), summing to 2.0 min.", "r²SCAN single point, 11 runs (spin-polarised): from 16 s (24 atoms, 64 k-points, light settings) to 11 min (48 atoms, 72 k-points) on 16 vCPUs (Intel Xeon), summing to 22 min.", "r²SCAN relaxation, 2 runs (spin-polarised): 92 s (24 atoms, 50 k-points, 7 steps) and 5.0 min (48 atoms, 30 k-points, 4 steps) on 16 vCPUs (Intel Xeon).", "r²SCAN single point with band energies, 3 runs (48 atoms, spin-polarised): from 1.7 min (18 k-points, bands at 12 k-points) to 5.7 min (72 k-points, bands at 70 k-points) on 16 vCPUs (Intel Xeon), summing to 11 min.", "r²SCAN+SOC single point with band energies (48 atoms, 18 k-points, bands at 12 k-points): 18 min on 16 vCPUs (Intel Xeon).", "Together these used 15 vCPU-hours."]}}